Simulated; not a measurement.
{"formula": "AuSnTe3", "space_group": "P-1", "property": "Mössbauer parameters", "of": {"nucleus": "197Au"}, "method": {"name": "r²SCAN+rVV10", "program": "dft", "known_error": "Those of linear gold(I) were 11 to 38% too small, and those of square-planar gold(III) up to 1.9 mm/s off, most of all where the measured one is near zero."}, "notes": ["Spin–orbit coupling is left out, which can move the gradients at and beside Au, Sn and Te. In our tests it moved some heavy elements' by next to nothing, and Bi's in Bi₂Se₃ by over half.", "The remaining notes are on the crystal's structure and ground state.", "The crystal's structure is within 0.1 Å of space group C2/m."], "structure": {"cell": {"a": 4.124, "b": 6.464, "c": 13, "alpha": 82.36, "beta": 80.83, "gamma": 71.65}, "sites": [["Au", "2i", 0.2482, 0.3571, 0.1482], ["Sn", "2i", 0.4303, 0.7917, 0.3439], ["Te", "2i", 0.074, 0.4455, 0.3959], ["Te", "2i", 0.1188, 0.9265, 0.8408], ["Te", "2i", 0.3818, 0.356, 0.8714]], "relaxed_in": "r²SCAN+rVV10", "starting_structure": "a calculated one from the Alexandria database"}, "values": {"sites": {"Au": {"isomer_shift_mm_per_s": null, "quadrupole_splitting_mm_per_s": 2.51, "Vzz_1e21_V_per_m2": 22.8, "asymmetry": 0.48, "Vzz_axis": "at 89° to its shortest bond (to Te)"}}}, "ground_state": {"method": "r²SCAN+rVV10", "program": "dft", "energy_above_hull_meV_per_atom": 74, "magnetic_order": "none"}, "notes_on_the_results": {"notes": ["The parameters are for atoms at rest. Velocities are for the γ ray of 77.3 keV. The splitting has the sign of eQVzz, for the ground level's tabulated quadrupole moment Q of +547 mb (Stone, IAEA, INDC(NDS)-0833, 2021).", "At Au the isomer shift comes out as +2.05 mm/s.", "By Löwdin's projections in the DFT code, Au's d orbitals hold 9.60 electrons, and dxy + dx²−y² − (dxz + dyz)/2 − dz² is −0.23, with z along the axis of Vzz. These counts move charge from anions to cations, so they compare only between sites with like neighbours, and to about 0.03 electron. A positive imbalance makes Vzz more positive, but uneven p orbitals, which aren't counted, often outweigh it.", "The isomer shift is against a source in Pt, from the density at the nucleus by a straight line that is fitted to the measured shifts of 12 sites. It misses those by nearly a fifth of their range, so the shift isn't given as a value."]}, "run_times": {"this_property": ["r²SCAN+rVV10 single point with electric field gradients (10 atoms, 1,320 k-points): 2.7 min on 16 vCPUs (Intel Xeon).", "r²SCAN+rVV10 single point with electric field gradients on a coarser k-mesh as a check (10 atoms, 640 k-points): 2.2 min on 16 vCPUs (Intel Xeon).", "r²SCAN+rVV10 single point (10 atoms, 288 k-points): 35 s on 16 vCPUs (AMD EPYC).", "Together these used 87 vCPU-minutes."]}}